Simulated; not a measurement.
{"formula": "Ca2SnBr6", "space_group": "R-3m", "property": "Bader charges", "method": {"name": "r²SCAN+rVV10, with Bader's analysis of the density", "program": "our DFT code", "known_error": "In our tests on over 100 crystals, our DFT code's and VASP's mean charges of an element differed by 0.01 e in the median, and by about 0.3 e at most, in perchlorates, where our DFT code's match a calculation with all the electrons."}, "notes": ["Sites are numbered by element in the order of the structure's list, and are given only where an element's atoms differ by 0.05 e or more.", "A Bader charge is not an oxidation state: in a salt it's usually smaller, and in an alloy it also counts how the atoms share the space.", "Our own script averages the atoms' charges, and gives any maximum of the density on a bond between two like atoms of a non-metal or metalloid to those atoms.", "The values leave out spin–orbit coupling.", "The remaining notes are on the crystal's structure and ground state.", "The gap of a halide in r²SCAN+rVV10 is typically 25 to 35% too narrow, by our tests."], "structure": {"cell": {"a": 4.246, "c": 56.583}, "sites": [["Ca", "6c", 0, 0, 0.445], ["Sn", "3a", 0, 0, 0], ["Br", "6c", 0, 0, 0.0843], ["Br", "6c", 0, 0, 0.1943], ["Br", "6c", 0, 0, 0.3032]], "relaxed_in": "r²SCAN+rVV10", "starting_structure": "a calculated one, made by putting other elements into a structure from the Materials Project or the Crystallography Open Database and relaxing it with the learned potential PET-OMat"}, "values": {"mean_charges_e": {"Ca": 1.56, "Sn": 1.17, "Br": -0.72}, "charges_of_unlike_sites_e": {"Br1": -0.78, "Br2": -0.78, "Br3": -0.59}, "mean_basin_volumes_Å3": {"Ca": 13.8, "Sn": 23.2, "Br": 40.2}}, "ground_state": {"method": "r²SCAN+rVV10", "program": "our DFT code", "energy_above_hull_meV_per_atom": 19, "magnetic_order": "none"}, "run_times": {"this_property": ["Our DFT code, r²SCAN+rVV10 single point with Bader charges (9 atoms, 169 k-points): 35 s on 4 vCPUs (Intel Xeon)."]}}